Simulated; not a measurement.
{"formula": "SbAsO4", "space_group": "P2_1/c", "property": "refractive index and optical absorption", "method": {"name": "r²SCAN by independent particles, moved to HSE06's gap, without excitons, local fields, phonons or spin–orbit coupling", "program": "dft", "known_error": "In our tests on 54 crystals with direct gaps over 1.2 eV, it missed the refractive index measured below the gap by 3% on average, while Abbe numbers were about a quarter too high, and absorption near the edge was often only half the measured."}, "notes": ["If p, d or f levels of Sb form a band edge, spin–orbit coupling mixes them, which can brighten a weak or forbidden transition, though not one that parity forbids, and can shrink the spread between polarisations.", "Coordinates of k are in the reciprocal axes of the conventional cell.", "The remaining notes are on the crystal's structure and ground state.", "The gap in r²SCAN is typically 20 to 30% too narrow, by our tests."], "values": {"refractive_index_at_long_wavelengths": 2.02, "electronic_permittivity": 4.1, "refractive_index_at_589_nm": 2.08, "refractive_index_at_589_nm_by_polarisation": {"along b": 2.02, "at 6° from c": 2.08, "nearly perpendicular to the bc plane": 2.14}, "birefringence_at_long_wavelengths": 0.108, "birefringence_at_589_nm": 0.12, "abbe_number": 25, "onset_of_direct_absorption_at_1_per_μm_eV": 4.5, "onset_above_band_gap_eV": 0.27, "onset_of_direct_absorption_at_10_per_μm_eV": 4.72, "direct_absorption_at_589_nm_per_μm": 0, "efficiency_of_an_ideal_solar_cell_0.5_μm_thick_by_direct_absorption_percent": 0.0}, "structure": {"cell": {"a": 6.752, "b": 7.432, "c": 8.122, "beta": 124.78}, "sites": [["Sb", "4e", 0.1761, 0.0916, 0.2933], ["As", "4e", 0.3126, 0.6738, 0.2096], ["O", "4e", 0.1433, 0.6329, 0.6229], ["O", "4e", 0.1434, 0.5236, 0.2366], ["O", "4e", 0.3317, 0.597, 0.0188], ["O", "4e", 0.4035, 0.2044, 0.1038]], "relaxed_in": "r²SCAN", "starting_structure": "a guess, made by putting other elements into another crystal's structure, and relaxing or resizing it with learned potentials"}, "ground_state": {"method": "r²SCAN", "program": "dft", "energy_above_hull_meV_per_atom": 74, "magnetic_order": "none"}, "notes_on_the_results": {"notes": ["Every transition is moved up by 0.82 eV, which makes the least direct gap 4.50 eV, as in HSE06. The band gap in HSE06 is 4.23 eV, and without phonons nothing is absorbed between the two.", "The transition across r²SCAN's least direct gap, at a point near k = (0.47, 0.36, 0.07), is weak: its Kane energy 2|p|²/m is 0.57 eV, as a mean over polarisations. The first transition at that point whose mean Kane energy is 1 eV or more lies 0.21 eV higher.", "Some polarisation reaches 1 per μm at 4.50 eV, and at 4.60 eV all of them do, a spread of 0.10 eV. The first polarisation lies along b and the last at 27° from c, 90° apart.", "Up to 11 eV, the mean ε₂, smoothed by 0.1 eV, has peaks of 3.4 at 5.1 eV and 5.3 at 6.3 eV.", "The onsets share the error of HSE06's gap. In our tests on crystals other than halides to which it gave 4 to 6 eV, HSE06 missed 14 measured band gaps by 0.4 eV on average, nearly always too narrow, and 28 edges of absorption by as much, either way.", "The remaining notes are on the crystal's structure and ground state.", "Another structure of this formula, a measured one (COD 9011214) in space group P2_1/m, whose strongest bonds, judged by their lengths, form layers, lies 54 meV per atom below the crystal."]}, "run_times": {"this_property": ["HSE06 single point with band energies (24 atoms, 20 k-points, bands at 9 k-points): 17 s on 16 vCPUs (AMD EPYC).", "r²SCAN single point with independent-particle optics (24 atoms, 48 k-points, 180 bands, k·p interpolation between the k-points): 58 s on 4 vCPUs (AMD EPYC).", "r²SCAN single point with independent-particle optics (24 atoms, 48 k-points, 1 k-point for the optics, 42 empty bands): 25 s on 4 vCPUs (AMD EPYC).", "Together these used 10 vCPU-minutes."]}}